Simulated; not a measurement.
{"property": "adsorption energy", "adsorbate": "MoCl5", "adsorbate_name": "molybdenum pentachloride", "adsorbate_formula": "Cl5Mo", "surface": "Ru(0001), with a quarter layer of O in hcp hollows (2×2)", "series": ["Adsorption of compounds of Mo on Ru(0001), with a quarter layer of O in hcp hollows (2×2), changing the ligands", "Adsorption of the compounds MCl5 on Ru(0001), with a quarter layer of O in hcp hollows (2×2), changing the central atom M", "Adsorption of MoCl5 on metals with adsorbed O, changing the metal, with its usual cover of O", "Adsorption of MoCl5 on the metals, nitrides and oxides that meet in selective deposition, changing the surface", "Adsorption of MoCl5 on Ru(0001), changing how the surface is ended"], "definition": "The energy of the slab with one adsorbate, less those of the relaxed clean slab and the free adsorbate, so that a negative one means binding. It has no zero-point, thermal or spin–orbit term.", "method": "Plane-wave PAW DFT, with a dipole correction and Gaussian smearing of 0.2 eV, extrapolated to none. r²SCAN+rVV10 relaxed the slabs at a cutoff of 570 eV with a shifted 2×2 mesh, and their energies are single points with a shifted 3×3 mesh. rev-vdW-DF2 and vdW-DF2 each relaxed the lowest structure and its references again, with no search of its own (so a looser form may be lower in it) and with the slab scaled to its own lattice, at 510 eV (570 for vdW-DF2). The free adsorbate is in a box, at Γ with 0.01 eV of smearing. The DFT code's cutoffs are the middle of a smooth edge, and its single points have its search for lower electronic states. Its runs with the adsorbate are spin-polarised, with a free moment.", "slab": "The slab was cut from the bulk crystal, with 4 atomic layers. The lowest 2 are held at the bulk's places. Its cell has 64 Ru and 4 O, and one adsorbate on one side, which is 0.99 per nm².", "search": "The learned potential PET-MAD with D3 and another learned potential proposed poses from 208 starts and 68 further moves. DFT took a few steps in 12 trials, and went on to relax 5. The search was for the whole molecule, and didn't look for its reactions, whose products may lie much lower. Starts were put in contact, so a barrier may lie between the gas and a structure here.", "known_errors": "This sort of face wasn't checked against measurements. On others r²SCAN+rVV10 mostly bound small adsorbates too strongly, with mean errors of 23% for atoms, radicals and CO on bare metals, 31% for other molecules there and 41% on bare conducting compounds. Against the RPA on its own structures, on Cu, Ru, Mo and TiN, r²SCAN+rVV10 bound molecules more strongly by 0.42 eV on average (44%, in 38 cases), and atoms and radicals by 0.45 eV (12%, in 17). rev-vdW-DF2 did so by 21% and 13%. In 70 random cases, two searches that were at least as thorough as this one differed by over 0.05 eV in five (by up to 1.2 eV, or about 50%), and in a sixth only one of them found a minimum with the molecule whole. So a lower structure is missed in a few per cent or more. In 25 cases, 1.3 to 2 times the area moved the energy by 0.02 eV on average (1%), and 0.19 at most. On ten metallic faces two more held layers moved CO's and O's energies by 0.06 eV on average (2%), and by 0.13 at most.", "adsorption_energy_eV": {"r²SCAN+rVV10": -4.25, "rev-vdW-DF2": -3.67, "vdW-DF2": -2.62}, "agreement": "The 3 functionals agree on the sign. They span 1.63 eV, or 38% of r²SCAN+rVV10's value.", "lower_product_from_another_start": {"about": "So in r²SCAN+rVV10 the whole adsorbate is at best metastable. The barrier to this wasn't calculated and may be high, and other products may lie lower.", "binding": "It is split into Cl4Mo (bonded to the surface's Ru) and Cl (bonded to the surface's Ru). Within the adsorbate 1 Mo–Cl bond opened.", "energy_from_the_same_zero_eV": {"r²SCAN+rVV10": -5.03, "rev-vdW-DF2": -4.65, "vdW-DF2": -3.05}}, "log10_of_the_desorption_rate_per_s": {"about": "Only an estimate, which takes the binding energy for the barrier. Its prefactor of 1e16 per second is assumed, and could be off by two or three powers of ten. Each 0.1 eV of error in the energy is about another, and r²SCAN+rVV10 mostly binds too strongly, so the true rate is probably higher, and may lie outside the range. A reaction may come first.", "150 °C": {"r²SCAN+rVV10": -35, "range_over_the_functionals": [-35, -15]}, "300 °C": {"r²SCAN+rVV10": -21, "range_over_the_functionals": [-21, -7]}}, "in_r²SCAN+rVV10": {"geometry": {"about": "A bond here is a distance within 0.4 Å of the sum of two covalent radii, or 0.3 Å with H.", "binding": "Its Mo is bonded to 1 O of the surface; 2 of its Cl are each bonded to 1 Ru of the surface; 1 of its Cl is bonded to 2 Ru of the surface.", "bonds_to_the_surface": {"adsorbate Mo (which had bonds to 5 Cl) to surface O (which had bonds to 3 Ru)": {"ang": [2.06], "bond_index_ICOBI": [0.44]}, "adsorbate Cl (which had bonds to 1 Mo) to surface Ru": {"ang": [2.43, 2.43], "bond_index_ICOBI": [0.35, 0.35]}, "adsorbate Cl (which had bonds to 1 Mo) to surface Ru (which had 1 O among its neighbours)": {"ang": [2.44, 2.44], "bond_index_ICOBI": [0.29, 0.28]}}, "height_of_its_lowest_Cl_over_the_outermost_O_ang": 0.97, "its_most_changed_bonds_free_and_adsorbed_ang": {"Mo–Cl": [[2.235, 2.626], [2.306, 2.479], [2.307, 2.479], [2.222, 2.315]]}, "largest_move_in_the_slab_but_for_H_ang": {"O": 0.1}, "shortest_distance_to_its_periodic_images_ang": 5.88}, "parts_of_the_energy_eV": {"straining_the_slab": 0.24, "straining_the_adsorbate": 2.17, "between_its_periodic_images_without_the_slab": -0.01, "joining_the_two_in_those_shapes": -6.65}, "rVV10's_term_within_the_whole_eV": -0.92, "bader_charges_e": {"net_on_the_adsorbate's_atoms": -0.63, "at_its_closest_bonds_before_and_after": {"adsorbate Mo (which had bonds to 5 Cl)": [2.08, 1.8], "surface O (which had bonds to 3 Ru)": [-0.93, -1.02], "surface Ru": [-0.01, 0.14], "adsorbate Cl (which had bonds to 1 Mo)": [-0.46, -0.51]}}, "dipole_of_the_free_adsorbate_debye": 0.6, "work_function_clean_and_covered_eV": [5.29, 6.38], "d_band_centre_of_the_clean_site_from_the_fermi_level_eV": {"Ru": -1.64}, "moments_muB": {"free_adsorbate": 1.0, "clean_slab": 0.0, "slab_with_the_adsorbate": 1.19, "of_which_on_the_adsorbate_by_hirshfeld": 1.81, "largest_on_an_atom_of_the_slab": {"Ru": -0.17}}, "vibrations": {"about": "Harmonic and unscaled. The slab is fixed but for atoms bonded to the adsorbate (unless 6.5 or more times as heavy as their partner), so some modes are partly the slab's. The zero-point change is with all of it fixed. The adsorbed list has only modes with over 12% of their kinetic energy on the adsorbate, so it may lack the Mo–O stretching against the surface, in which mostly the slab's lighter atom moves. Modes against the surface are rough, and those under 100 cm⁻¹ aren't listed.", "free_per_cm": [442, 415, 394, 383, 321, 184, 177, 175, 147, 123], "adsorbed_per_cm": [376, 344, 294, 265, 263, 261, 238, 235, 203, 191, 186, 183, 182, 169, 164, 157, 156, 140, 119, 117, 104, 102], "change_of_zero_point_energy_on_adsorption_eV": 0.02}, "other_relaxed_structures": [{"binding": "Its Mo is bonded to 1 O of the surface; 4 of its Cl are each bonded to 1 Ru of the surface.", "closest_bonds": ["adsorbate Mo (which had bonds to 5 Cl) to surface O (which had bonds to 3 Ru), 2.00 Å", "adsorbate Cl (which had bonds to 1 Mo) to surface Ru, 2.54 Å"], "moment_muB": 2.47, "energy_from_the_same_zero_eV": -3.38}], "structure": {"about": "In Å, from the slab's nearest atom, with z along the outward normal.", "cell_ang": [[10.788, 0.0, 0.0], [-5.394, 9.343, 0.0], [0.0, 0.0, 28.0]], "adsorbate": ["Mo -0.01 1.34 1.57", "Cl -0.01 2.40 3.61", "Cl -2.46 1.45 1.23", "Cl 2.45 1.45 1.23", "Cl -0.01 -0.68 2.69", "Cl 0.00 3.89 0.94"], "nearest_atoms_of_the_slab": ["O 0.00 0.00 0.00", "Ru -2.69 1.55 -1.18", "Ru 2.67 1.55 -1.18", "Ru 1.28 3.90 -1.13", "Ru -1.29 3.90 -1.14", "Ru -0.01 1.61 -1.20", "O 2.78 4.72 -0.04", "O -2.78 4.72 -0.04", "Ru -0.01 6.27 -1.24", "Ru 1.44 -0.83 -1.18", "Ru -1.44 -0.83 -1.18", "O -5.40 0.00 -0.04", "Ru 3.96 -0.81 -1.16", "Ru -3.97 -0.82 -1.16", "Ru -5.40 1.66 -1.15", "Ru -4.14 3.86 -1.16", "Ru 4.14 3.86 -1.16"]}}, "as_the_other_functionals_relaxed_it": {"rev-vdW-DF2": {"lattice_longer_by_percent": 0.5, "bond_from_its_Mo_to_O_ang": 2.04}, "vdW-DF2": {"lattice_longer_by_percent": 3.6, "bond_from_its_Mo_to_O_ang": 2.1}}, "orbital_levels_from_the_vacuum_eV": {"about": "An empty level within 1.2 eV of the vacuum is left out.", "r²SCAN+rVV10": {"free_adsorbate": {"highest_filled": -6.44, "lowest_empty": -5.95}}}, "runs_below": "They are those on the slab with its adsorbate, and any that ran out of memory. The references' had like inputs, and are left out with their warnings. The first steps were stopped after six on purpose, which the DFT code can call a failure.", "run_times": ["relaxations with a learned potential, and not DFT, 2 runs (74 atoms): 1 to 24 s each on one shared H100.", "anneals by molecular dynamics, and relaxations with a learned potential, and not DFT (74 atoms): 36 s on one shared H100.", "search for poses with the learned potential PET-MAD-S 1.6.0 and D3 (74 atoms): 468 s on 16 vCPUs (Intel Xeon).", "r²SCAN+rVV10 first steps from several poses in the DFT code, 4 runs (74 atoms): 720 to 1,359 s each on 8 vCPUs (AMD EPYC, Intel Xeon).", "r²SCAN+rVV10 relaxation (74 atoms): 539 s on 8 vCPUs (AMD EPYC).", "run in the DFT code that needed more memory: 366 s on 8 vCPUs (AMD EPYC).", "r²SCAN+rVV10 forces at displaced structures, for vibrations, in the DFT code (74 atoms): 7,871 s on 16 vCPUs (AMD EPYC).", "r²SCAN+rVV10 single point, 2 runs (74 atoms): 891 to 1,426 s each on 16 vCPUs (AMD EPYC).", "r²SCAN+rVV10 single point (74 atoms): 464 s on 8 vCPUs (AMD EPYC).", "rev-vdW-DF2 relaxation, 2 runs (74 atoms): 129 to 298 s each on 8 vCPUs (AMD EPYC).", "rev-vdW-DF2 single point (74 atoms): 268 s on 16 vCPUs (AMD EPYC).", "vdW-DF2 relaxation, 2 runs (74 atoms): 420 to 427 s each on 8 vCPUs (AMD EPYC).", "vdW-DF2 single point (74 atoms): 309 s on 16 vCPUs (AMD EPYC).", "rev-vdW-DF2 single point (74 atoms): 127 s on 8 vCPUs (AMD EPYC).", "vdW-DF2 single point (74 atoms): 143 s on 8 vCPUs (AMD EPYC)."]}